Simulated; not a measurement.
{"material": "amorphous SiO₂/largely crystalline HfO₂ with an oxide layer of 75% Ce and 25% Tc", "family": "dipole layers between amorphous silica and largely crystalline hafnia", "design": {"dopant": "Ce", "codopant": "Tc", "share": 25}, "added_cations_1e14_per_cm2": {"Ce": 5.44, "Tc": 1.81}, "method": "Learned potentials made this structure. NEP89 quenched the two films, and PET-MAD relaxed them, and then, with every mass set to 25 u, melted the middle of the stack at 5000 K, held it at 3200 K for 4.5 ps, cooled it to 1400 K in 9 ps and then to 100 K, and relaxed it. r²SCAN at 500 eV (PAW, Γ point, dipole correction) then relaxed it for up to 12 steps, towards 0.12 eV/Å. Atoms tagged 0 stayed where the potentials put them, and those tagged 2 moved as one body. The undoped stacks' and crystalline oxides' values were calculated beforehand in the DFT code, with the same PAW files. A threshold shift is the vacuum step of a blank, which is the same stack with a layer of HfO₂, less this stack's. In trials with Tc alone, no chain of bonds joined the silica to the hafnia in 8 of 11 cells. The shift of such a cell is that of two separate faces with the oxide between them, and not of a bonded gate stack.", "check_against_measurements": "This method missed its check: for six elements, differences between mean shifts were 0.32 V off, where 0.25 was allowed and predicting no change gives 0.44. That supports a large change's direction, and not its size. The other quantities are unchecked. No measured shift was compared for Ce. No measured shift was compared for Tc.", "limits": "There is no silicon channel, gate metal or fixed charge, and the layer was put at the interface by hand. The potentials have no explicit long-range electrostatics. PET-MAD's energies favour large dipoles more than r²SCAN's do, so it probably exaggerates differences between layers. The slab's free faces can set its gap. The melt's height is fixed by an assumed volume for each oxide, which the added thickness mostly repeats.", "note": "This is one small glass. Its step scatters from glass to glass by 0.6 to 1.2 V, depending on the layer, so only the mean of many is a prediction. A state's shares are as the DFT code divides it among the atoms, and another division would give other shares.", "zero_of_the_shifts": "The blank only adds HfO₂ to HfO₂, which should shift nothing, yet its vacuum step lies 0.26 ± 0.05 V from that of the stack with no layer, for an unknown cause. So the zero of these shifts is unsure by about that much, and those from the blank were mostly more negative than the measured ones.", "threshold_shift_of_all_cells_V": {"mean": -0.52, "standard_error": 0.061, "cells": 114, "mean_from_the_stack_with_no_layer": -0.253}, "left_out_of_the_mean_because": "the gap was under 0.2 eV", "r2SCAN": {"vacuum_step_hafnia_less_silica_eV": 0.223, "slab_gap_eV": 0.048, "highest_filled_state_shares": {"O": 0.96, "Si": 0.0, "Hf": 0.04, "Tc": 0.0, "Ce": 0.0}, "lowest_empty_state_shares": {"O": 0.1, "Si": 0.0, "Hf": 0.0, "Tc": 0.08, "Ce": 0.81}, "threshold_shift_V": -1.368, "largest_force_left_eV_per_angstrom": 0.752, "dopants": {"Ce": {"effective_coordination_number": 4.83, "oxygen_bond_angstrom": 2.226, "share_of_its_oxygens_on_Si": 0.4, "share_of_its_oxygens_on_Hf": 0.52}, "Tc": {"effective_coordination_number": 4.37, "oxygen_bond_angstrom": 1.768, "share_of_its_oxygens_on_Si": 0.2, "share_of_its_oxygens_on_Hf": 0.2}}, "Si_O_Si_bridges": 42, "oxygens_on_one_Si": 12, "O_O_bonds": 0}, "structure_from_the_learned_potentials": {"cell_angstrom": [10.5, 10.5, 30.0], "elements": "O O O O O O O O O Si O O Si Si O Si Si Si O O O O O O O Si O O O O O Si O O O O O O O O O O Si Si Si O Si O O O Si O O O Si Si O O Si Si Si O Si O Si Si O O Si O Si Si O Hf O O Hf Hf Hf O O Hf Hf O O O O Hf O O O O Hf Hf Hf Hf Hf O O O O Hf Hf O O O Hf O Hf O O O Hf Hf O O Hf O O Hf O Hf O O O Hf Hf O O O O O O Hf O O O O O O O O O O O Tc O Ce Ce Ce Ce O Tc O Ce O O O O O O O O O O O Ce O O O O", "tags": "011011101101010001010010001001110010000111001101111111010001000001001111211122121221111211221111112221122222122211212222221212211111221222121111111111111111111111111111111", "positions_angstrom": [[2.528, 2.356, 7.673], [3.784, 9.105, 9.047], [9.38, 0.188, 10.432], [9.384, 2.866, 5.4], [2.374, 4.426, 14.234], [4.669, 3.149, 13.814], [7.771, 0.901, 12.341], [5.701, 1.542, 8.058], [5.278, 2.259, 10.8], [2.356, 8.45, 9.534], [9.777, 0.232, 5.67], [2.424, 7.538, 10.849], [1.121, 2.605, 8.447], [8.537, 1.416, 11.002], [4.651, 5.591, 5.13], [5.046, 5.304, 8.285], [5.757, 1.38, 6.446], [10.033, 9.513, 9.596], [10.267, 6.33, 7.486], [4.194, 8.076, 18.06], [6.161, 8.542, 7.788], [0.676, 4.146, 8.29], [5.858, 8.096, 15.928], [8.3, 8.687, 6.118], [2.06, 7.514, 8.271], [2.782, 2.344, 6.054], [5.906, 8.301, 13.364], [6.246, 7.569, 5.345], [6.214, 5.723, 7.253], [9.422, 8.126, 10.168], [1.153, 9.55, 9.659], [9.35, 4.985, 11.398], [2.756, 3.814, 5.366], [6.211, 10.37, 5.971], [7.616, 2.079, 9.829], [10.495, 1.789, 7.606], [9.468, 9.701, 8.124], [2.093, 6.323, 5.961], [4.251, 1.66, 5.832], [8.237, 7.625, 14.929], [1.292, 2.294, 10.016], [5.673, 8.624, 10.612], [6.706, 8.83, 6.291], [8.045, 3.649, 5.987], [6.875, 8.462, 14.723], [0.451, 4.422, 11.621], [3.29, 5.213, 5.949], [7.319, 6.988, 11.471], [9.706, 2.37, 11.55], [4.856, 6.64, 9.177], [0.739, 2.812, 11.447], [5.709, 4.055, 9.159], [7.247, 10.046, 14.543], [9.702, 6.454, 12.126], [1.117, 7.121, 7.0], [8.395, 10.338, 13.417], [1.428, 1.684, 5.406], [7.371, 4.934, 5.158], [9.78, 4.975, 8.252], [1.944, 0.559, 16.253], [6.162, 5.963, 5.648], [6.855, 2.518, 6.01], [9.676, 9.382, 6.554], [8.59, 4.231, 7.427], [10.389, 1.69, 5.974], [5.175, 8.262, 9.088], [3.717, 4.89, 7.479], [0.492, 8.458, 6.308], [5.882, 7.621, 11.885], [9.266, 5.204, 9.768], [6.048, 2.389, 9.4], [8.776, 7.672, 11.568], [3.503, 9.118, 24.87], [3.433, 4.244, 19.454], [3.423, 5.511, 21.207], [6.933, 2.778, 20.928], [1.754, 2.717, 24.439], [1.754, 7.966, 24.437], [7.053, 9.833, 19.442], [7.005, 6.677, 24.806], [3.515, 0.257, 21.161], [3.503, 5.302, 23.339], [5.254, 7.965, 24.438], [10.486, 0.362, 21.101], [0.576, 6.474, 15.623], [1.917, 0.464, 19.174], [6.877, 5.736, 17.674], [0.007, 0.052, 23.338], [1.365, 8.476, 19.47], [10.039, 2.805, 14.4], [0.001, 3.868, 24.863], [5.252, 9.432, 23.05], [1.718, 1.682, 20.752], [5.188, 1.666, 20.702], [5.224, 6.901, 20.847], [1.817, 6.895, 20.687], [2.06, 5.198, 16.011], [3.611, 4.772, 17.323], [0.004, 6.678, 24.806], [3.505, 1.428, 24.812], [1.754, 4.181, 23.048], [3.378, 9.569, 19.292], [4.94, 6.422, 17.332], [8.756, 9.436, 23.046], [1.756, 1.455, 22.858], [8.757, 6.707, 22.852], [8.754, 2.715, 24.432], [0.005, 9.12, 24.863], [6.849, 4.349, 19.507], [7.001, 3.866, 24.859], [5.25, 1.453, 22.852], [7.005, 1.426, 24.803], [8.784, 1.884, 20.778], [0.135, 4.421, 19.57], [5.254, 6.704, 22.854], [1.877, 5.67, 19.126], [5.252, 2.716, 24.433], [8.753, 4.185, 23.044], [8.759, 1.456, 22.85], [0.003, 5.301, 23.337], [1.756, 6.703, 22.854], [7.004, 0.05, 23.337], [1.806, 9.974, 15.012], [3.504, 3.869, 24.865], [2.264, 7.737, 13.716], [7.003, 5.302, 23.337], [3.504, 0.051, 23.343], [8.436, 8.702, 18.439], [5.232, 3.144, 19.145], [3.552, 6.688, 15.74], [3.186, 10.285, 16.988], [3.566, 8.087, 20.734], [1.757, 9.43, 23.046], [8.755, 7.968, 24.434], [0.023, 2.908, 21.03], [3.504, 6.676, 24.809], [0.004, 1.427, 24.809], [5.251, 4.183, 23.043], [7.94, 4.366, 11.884], [7.004, 9.118, 24.863], [9.731, 5.927, 18.485], [8.621, 0.706, 19.148], [0.546, 3.902, 16.843], [3.507, 2.793, 20.96], [8.655, 4.771, 15.69], [3.128, 2.368, 13.841], [5.225, 0.183, 19.167], [5.592, 4.19, 11.786], [3.658, 8.731, 15.259], [8.747, 6.901, 17.127], [0.122, 8.432, 14.657], [10.32, 8.731, 16.644], [9.592, 3.359, 15.925], [1.72, 3.145, 19.217], [2.5, 6.04, 12.388], [4.88, 6.375, 12.095], [2.464, 2.029, 15.511], [7.039, 0.29, 21.204], [6.491, 8.213, 20.308], [3.69, 0.768, 13.65], [3.506, 4.345, 11.582], [9.819, 10.482, 14.1], [4.993, 5.711, 19.248], [6.775, 5.461, 21.136], [8.6, 2.233, 16.679], [1.765, 2.267, 12.582], [10.424, 9.939, 18.64], [0.228, 5.627, 21.164], [8.732, 3.589, 19.34], [0.586, 0.859, 17.0], [8.676, 8.907, 12.58]]}, "structure_after_r2SCAN": {"cell_angstrom": [10.5, 10.5, 30.0], "elements": "O O O O O O O O O Si O O Si Si O Si Si Si O O O O O O O Si O O O O O Si O O O O O O O O O O Si Si Si O Si O O O Si O O O Si Si O O Si Si Si O Si O Si Si O O Si O Si Si O Hf O O Hf Hf Hf O O Hf Hf O O O O Hf O O O O Hf Hf Hf Hf Hf O O O O Hf Hf O O O Hf O Hf O O O Hf Hf O O Hf O O Hf O Hf O O O Hf Hf O O O O O O Hf O O O O O O O O O O O Tc O Ce Ce Ce Ce O Tc O Ce O O O O O O O O O O O Ce O O O O", "tags": "011011101101010001010010001001110010000111001101111111010001000001001111211122121221111211221111112221122222122211212222221212211111221222121111111111111111111111111111111", "positions_angstrom": [[2.528, 2.356, 7.673], [3.791, 9.141, 8.969], [9.48, 0.295, 10.372], [9.384, 2.866, 5.4], [2.318, 4.654, 14.199], [4.873, 3.489, 14.11], [7.733, 1.069, 12.135], [5.701, 1.542, 8.058], [5.419, 2.275, 10.818], [2.39, 8.478, 9.507], [9.777, 0.232, 5.67], [2.5, 7.557, 10.81], [1.121, 2.605, 8.447], [8.587, 1.532, 10.837], [4.651, 5.591, 5.13], [5.046, 5.304, 8.285], [5.757, 1.38, 6.446], [10.124, 9.586, 9.568], [10.267, 6.33, 7.486], [3.949, 8.334, 17.559], [6.161, 8.542, 7.788], [0.676, 4.146, 8.29], [5.927, 8.194, 15.818], [8.3, 8.687, 6.118], [2.06, 7.514, 8.271], [2.782, 2.344, 6.054], [5.95, 8.07, 13.218], [6.246, 7.569, 5.345], [6.214, 5.723, 7.253], [9.611, 8.175, 10.153], [1.239, 9.638, 9.607], [9.426, 5.057, 11.4], [2.756, 3.814, 5.366], [6.211, 10.37, 5.971], [7.677, 2.187, 9.661], [10.495, 1.789, 7.606], [9.468, 9.701, 8.124], [2.093, 6.323, 5.961], [4.251, 1.66, 5.832], [8.292, 7.887, 14.737], [1.379, 2.361, 10.022], [5.624, 8.593, 10.578], [6.706, 8.83, 6.291], [8.045, 3.649, 5.987], [6.836, 8.532, 14.524], [0.533, 4.551, 11.594], [3.29, 5.213, 5.949], [7.393, 6.984, 11.197], [9.693, 2.578, 11.326], [4.813, 6.657, 9.124], [0.768, 2.923, 11.427], [5.679, 4.064, 9.152], [7.015, 10.136, 14.229], [9.697, 6.543, 12.12], [1.117, 7.121, 7.0], [8.249, 10.446, 13.206], [1.428, 1.684, 5.406], [7.371, 4.934, 5.158], [9.78, 4.975, 8.252], [1.882, 0.916, 15.976], [6.162, 5.963, 5.648], [6.855, 2.518, 6.01], [9.676, 9.382, 6.554], [8.59, 4.231, 7.427], [10.389, 1.69, 5.974], [5.151, 8.264, 9.05], [3.717, 4.89, 7.479], [0.492, 8.458, 6.308], [5.938, 7.475, 11.72], [9.264, 5.211, 9.77], [6.076, 2.445, 9.359], [8.798, 7.733, 11.465], [3.362, 9.519, 24.656], [3.328, 4.596, 19.312], [3.299, 5.914, 20.982], [6.809, 3.144, 20.751], [1.614, 3.118, 24.226], [1.614, 8.368, 24.224], [6.916, 10.253, 19.209], [6.865, 7.078, 24.592], [3.368, 0.628, 20.914], [3.363, 5.704, 23.126], [5.114, 8.367, 24.224], [10.334, 0.772, 20.877], [0.794, 6.854, 15.477], [1.743, 0.872, 18.965], [6.792, 5.878, 17.454], [-0.133, 0.454, 23.125], [1.259, 8.876, 19.239], [9.837, 3.114, 14.168], [-0.139, 4.269, 24.65], [5.112, 9.834, 22.836], [1.569, 2.084, 20.563], [5.062, 2.038, 20.508], [5.123, 7.268, 20.646], [1.71, 7.271, 20.432], [1.987, 5.396, 16.016], [3.613, 4.959, 17.153], [-0.136, 7.08, 24.592], [3.365, 1.829, 24.598], [1.614, 4.583, 22.834], [3.196, 10.009, 19.104], [4.918, 6.549, 17.087], [8.616, 9.838, 22.832], [1.616, 1.856, 22.644], [8.617, 7.109, 22.638], [8.614, 3.116, 24.219], [-0.136, 9.521, 24.65], [6.745, 4.679, 19.346], [6.861, 4.267, 24.645], [5.11, 1.855, 22.638], [6.865, 1.828, 24.589], [8.681, 2.265, 20.582], [0.012, 4.798, 19.362], [5.114, 7.106, 22.641], [1.792, 6.048, 18.827], [5.112, 3.117, 24.219], [8.613, 4.586, 22.831], [8.619, 1.858, 22.636], [-0.137, 5.703, 23.124], [1.616, 7.105, 22.641], [6.864, 0.451, 23.123], [1.839, 10.251, 14.803], [3.364, 4.27, 24.652], [2.216, 7.968, 13.481], [6.863, 5.703, 23.124], [3.364, 0.452, 23.13], [8.315, 9.133, 18.206], [5.106, 3.499, 18.978], [3.604, 6.79, 15.428], [3.054, 10.663, 16.866], [3.477, 8.452, 20.395], [1.616, 9.832, 22.832], [8.615, 8.37, 24.22], [-0.098, 3.315, 20.836], [3.363, 7.078, 24.596], [-0.136, 1.828, 24.596], [5.111, 4.584, 22.83], [8.018, 4.444, 11.975], [6.864, 9.519, 24.649], [9.635, 6.261, 18.229], [8.494, 1.114, 18.925], [0.398, 4.176, 16.642], [3.38, 3.17, 20.797], [8.615, 5.183, 15.42], [3.27, 2.806, 13.606], [5.076, 0.555, 18.924], [5.825, 4.027, 12.022], [3.578, 8.914, 15.477], [8.546, 7.308, 17.022], [0.098, 8.738, 14.533], [10.256, 8.991, 16.514], [9.431, 3.704, 15.69], [1.613, 3.533, 19.024], [2.593, 6.258, 12.56], [4.99, 6.16, 11.873], [2.511, 2.298, 15.242], [6.872, 0.642, 20.977], [6.303, 8.555, 19.876], [3.837, 1.274, 13.251], [3.546, 3.919, 12.07], [9.637, 10.662, 13.921], [4.871, 6.098, 19.032], [6.665, 5.862, 20.919], [8.364, 2.641, 16.433], [1.598, 2.379, 12.686], [10.287, 10.362, 18.391], [0.118, 6.041, 20.904], [8.618, 3.951, 19.148], [0.487, 1.207, 16.654], [8.544, 9.035, 12.357]]}, "run_times": ["melt and quench of 2 cells with the learned potential PET-MAD, 64 runs (171 atoms): 2,659 to 7,281 s each on 4 vCPUs (AMD EPYC, Intel Xeon).", "r²SCAN relaxation, 127 runs (171 atoms): 703 to 15,956 s each on 16 vCPUs (AMD EPYC, Intel Xeon).", "HSE06 single point, 4 runs (171 atoms): 905 to 3,491 s each on 16 vCPUs (AMD EPYC, Intel Xeon).", "r²SCAN relaxation, with no result as it passed its time limit: 21,604 s on 16 vCPUs (AMD EPYC)."]}